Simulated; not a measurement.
{"formula": "EuAu2Ge2", "space_group": "I4/mmm", "property": "Bader charges", "method": {"name": "r²SCAN, with Bader's analysis of the density", "program": "our DFT code", "known_error": "In our tests on over 100 crystals, our DFT code's and VASP's mean charges of an element differed by 0.01 e in the median, and by about 0.3 e at most, in perchlorates, where our DFT code's match a calculation with all the electrons."}, "notes": ["A Bader charge is not an oxidation state: in a salt it's usually smaller, and in an alloy it also counts how the atoms share the space.", "Our own script averages the atoms' charges, and gives any maximum of the density on a bond between two like atoms of a non-metal or metalloid to those atoms.", "Electrons between the atoms, as in an electride, count as an atom's unless the density has a maximum there.", "The values leave out spin–orbit coupling.", "The remaining notes are on the crystal's structure and ground state.", "r²SCAN puts Eu's filled 4f levels too high, which narrows the gap of a compound of divalent Eu or closes it, and its volume can be 5% too small.", "r²SCAN can choose the wrong magnetic order in a metal."], "structure": {"cell": {"a": 4.477, "c": 10.39}, "sites": [["Eu", "2a", 0, 0, 0], ["Au", "4d", 0, 0.5, 0.25], ["Ge", "4e", 0, 0, 0.3817]], "relaxed_in": "r²SCAN", "starting_structure": "a calculated one from the Materials Project"}, "values": {"mean_charges_e": {"Eu": 1.43, "Au": -0.67, "Ge": -0.04}, "mean_basin_volumes_Å3": {"Eu": 20.1, "Au": 23.1, "Ge": 18.9}}, "ground_state": {"method": "r²SCAN", "program": "our DFT code", "energy_above_hull_meV_per_atom": 0, "magnetic_order": "antiferromagnetic"}, "notes_on_the_results": {"notes": ["The remaining notes are on the crystal's structure and ground state.", "Spin–orbit coupling takes the ground state's density of states at the Fermi level from 0.44 to 0.55 per eV per atom."]}, "run_times": {"this_property": ["Our DFT code, r²SCAN single point with Bader charges (10 atoms, 512 k-points, spin-polarised): 75 s on 16 vCPUs (AMD EPYC)."]}}